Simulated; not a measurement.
{"formula": "LaZnGa2Al", "space_group": "I-4m2", "property": "Bader charges", "method": {"name": "r²SCAN, with Bader's analysis of the density", "program": "our DFT code", "known_error": "In our tests on over 100 crystals, our DFT code's and VASP's mean charges of an element differed by 0.01 e in the median, and by about 0.3 e at most, in perchlorates, where our DFT code's match a calculation with all the electrons."}, "notes": ["A Bader charge is not an oxidation state: in a salt it's usually smaller, and in an alloy it also counts how the atoms share the space.", "Our own script averages the atoms' charges, and gives any maximum of the density on a bond between two like atoms of a non-metal or metalloid to those atoms.", "Electrons between the atoms, as in an electride, count as an atom's unless the density has a maximum there."], "values": {"mean_charges_e": {"La": 1.42, "Zn": -0.21, "Ga": -1.15, "Al": 1.1}, "mean_basin_volumes_Å3": {"La": 23.1, "Zn": 17.4, "Ga": 23.3, "Al": 12.3}}, "structure": {"cell": {"a": 4.303, "c": 10.726}, "sites": [["La", "2a", 0, 0, 0], ["Zn", "2c", 0, 0.5, 0.25], ["Ga", "4e", 0, 0, 0.3836], ["Al", "2d", 0, 0.5, 0.75]], "relaxed_in": "r²SCAN", "starting_structure": "a calculated one from the Alexandria database"}, "ground_state": {"method": "r²SCAN", "program": "our DFT code", "energy_above_hull_meV_per_atom": 0, "magnetic_order": "none"}, "run_times": {"this_property": ["Our DFT code, r²SCAN single point with Bader charges (5 atoms, 864 k-points): 17 s on 4 vCPUs (AMD EPYC)."]}}